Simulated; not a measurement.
{"formula": "Na4Sc3AsS8", "space_group": "R-3m", "property": "refractive index and optical absorption", "method": {"name": "r²SCAN by independent particles, moved to HSE06's gap, without excitons, local fields, phonons or spin–orbit coupling", "program": "dft", "known_error": "In our tests on 54 crystals with direct gaps over 1.2 eV, it missed the refractive index measured below the gap by 3% on average, while Abbe numbers were about a quarter too high, and absorption near the edge was often only half the measured."}, "notes": ["The onsets share the error of HSE06's gap. In our tests on 150 semiconductors to which it gave 1 to 4 eV, HSE06 missed the measured gap by 0.3 eV on average, and was up to about 1 eV too narrow in ionic ones.", "Coordinates of k are in the reciprocal axes of the conventional cell.", "The remaining notes are on the crystal's structure and ground state.", "The gap in r²SCAN is typically 20 to 30% too narrow, by our tests."], "values": {"refractive_index_at_long_wavelengths": 2.55, "electronic_permittivity": 6.52, "refractive_index_at_589_nm": 2.79, "refractive_index_at_589_nm_by_polarisation": {"across c": 2.93, "along c": 2.5}, "birefringence_at_long_wavelengths": 0.283, "birefringence_at_589_nm": 0.43, "abbe_number": 7.3, "onset_of_direct_absorption_at_1_per_μm_eV": 3.08, "onset_above_band_gap_eV": 0.43, "onset_of_direct_absorption_at_10_per_μm_eV": 3.15, "direct_absorption_at_589_nm_per_μm": 0, "efficiency_of_an_ideal_solar_cell_0.5_μm_thick_by_direct_absorption_percent": 3.3}, "structure": {"cell": {"a": 7.529, "c": 19.661}, "sites": [["Na", "3a", 0, 0, 0], ["Na", "9e", 0.5, 0, 0], ["Sc", "9d", 0.5, 0, 0.5], ["As", "3b", 0, 0, 0.5], ["S", "6c", 0, 0, 0.2393], ["S", "18h", 0.166, 0.834, 0.5719]], "relaxed_in": "r²SCAN", "starting_structure": "a calculated one from the Alexandria database"}, "ground_state": {"method": "r²SCAN", "program": "dft", "energy_above_hull_meV_per_atom": 29, "magnetic_order": "none"}, "notes_on_the_results": {"notes": ["Every transition is moved up by 0.61 eV, which makes the least direct gap 2.94 eV, as in HSE06. The band gap in HSE06 is 2.66 eV, and without phonons nothing is absorbed between the two. The calculated cell is nearly 4 copies of a smaller one, whose bands it folds together, so the least direct gap here may be an indirect gap of that smaller cell.", "The transition across r²SCAN's least direct gap, at the zone-boundary point k = (0, 0.5, 1) in this cell's folded zone, is weak: its Kane energy 2|p|²/m is 0.05 eV, as a mean over polarisations (0.07 across c and 0.01 along c). The first transition at that point whose mean Kane energy is 1 eV or more lies 0.26 eV higher.", "Some polarisation reaches 1 per μm at 3.08 eV, and at 3.36 eV all of them do, a spread of 0.28 eV. By axis, it is first reached at 3.08 eV across c and 3.36 eV along c.", "Up to 10 eV, the mean ε₂, smoothed by 0.1 eV, has peaks of 10 at 3.4 eV, 9.3 at 4.7 eV and 11 at 5.9 eV.", "Sunlight (AM1.5G) offers 4.4 mA/cm² above the band gap of 2.66 eV, of which a film 500 nm thick on a mirror, with no reflection at its front, absorbs 1.5 by direct transitions. With only the radiative loss of a perfect absorber with that gap, a film's efficiency would be 3.3%."]}, "run_times": {"this_property": ["HSE06 single point with band energies (16 atoms, 3×3×3 k-mesh, bands at 4 k-points): 13 s on 16 vCPUs (AMD EPYC).", "r²SCAN single point with independent-particle optics (16 atoms, 4×4×4 k-mesh, 143 bands, k·p interpolation between the k-points): 68 s on 4 vCPUs (AMD EPYC).", "r²SCAN single point with independent-particle optics (16 atoms, 4×4×4 k-mesh, 1 k-point for the optics, 41 empty bands): 12 s on 4 vCPUs (AMD EPYC).", "Together these used 8.8 vCPU-minutes."]}}